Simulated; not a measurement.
{"material": "amorphous SiO₂/largely crystalline HfO₂ with an oxide layer of 50% Ga and 50% Gd", "family": "dipole layers between amorphous silica and largely crystalline hafnia", "design": {"dopant": "Ga", "codopant": "Gd", "share": 50}, "added_cations_1e14_per_cm2": {"Ga": 3.63, "Gd": 3.63}, "method": "Learned potentials made this structure. NEP89 quenched the two films, and PET-MAD relaxed them, and then, with every mass set to 25 u, melted the middle of the stack at 5000 K, held it at 3200 K for 4.5 ps, cooled it to 1400 K in 9 ps and then to 100 K, and relaxed it. r²SCAN in VASP at 420 eV (PAW, Γ point, dipole correction) then relaxed it for up to 12 steps, towards 0.12 eV/Å. Atoms tagged 0 stayed where the potentials put them, and those tagged 2 moved as one body. A threshold shift is the vacuum step of a blank, which is the same stack with a layer of HfO₂, less this stack's. The learned potential is poor for open 4f shells, so it melted Y in place of Gd, and only the DFT relaxation tells the two apart. There Gd is trivalent, with its 4f electrons held in the core, so their levels are left out of the gap. Our DFT code has no PAW file of Eu, Gd or Yb with 4f in the core, so VASP calculated these cells. The undoped ones are our DFT code's.", "check_against_measurements": "This method missed its check: for six elements, differences between mean shifts were 0.32 V off, where 0.25 was allowed and predicting no change gives 0.44. That supports a large change's direction, and not its size. The other quantities are unchecked. No measured shift was compared for Ga. Measured with Gd alone, in other stacks: about −0.35 V from a cap of unknown dose, though +0.11 V without the gate's silicon overlayer (Caraveo-Frescas et al., Applied Physics Letters, 2012).", "limits": "There is no silicon channel, gate metal or fixed charge, and the layer was put at the interface by hand. The potentials have no explicit long-range electrostatics. PET-MAD's energies favour large dipoles more than r²SCAN's do, so it probably exaggerates differences between layers. The slab's free faces can set its gap. The melt's height is fixed by an assumed volume for each oxide, which the added thickness mostly repeats.", "note": "This is one small glass. Its step scatters from glass to glass by 0.6 to 1.2 V, depending on the layer, so only the mean of many is a prediction. A state's shares are of its weight inside VASP's PAW spheres, and another division would give other shares.", "zero_of_the_shifts": "The blank only adds HfO₂ to HfO₂, which should shift nothing, yet its vacuum step lies 0.26 ± 0.05 V from that of the stack with no layer, for an unknown cause. So the zero of these shifts is unsure by about that much, and those from the blank were mostly more negative than the measured ones. This layer's mean shift is negative from the blank and positive from the stack with no layer, so the calculation doesn't show which way it moves a threshold.", "threshold_shift_of_all_cells_V": {"mean": -0.247, "standard_error": 0.072, "cells": 127, "mean_from_the_stack_with_no_layer": 0.017}, "r2SCAN": {"vacuum_step_hafnia_less_silica_eV": -0.541, "slab_gap_eV": 3.631, "highest_filled_state_shares": {"O": 0.93, "Si": 0.0, "Hf": 0.06, "Gd": 0.01, "Ga": 0.0}, "lowest_empty_state_shares": {"O": 0.35, "Si": 0.05, "Hf": 0.19, "Gd": 0.16, "Ga": 0.25}, "threshold_shift_V": -0.735, "largest_force_left_eV_per_angstrom": 0.077, "dopants": {"Ga": {"effective_coordination_number": 4.27, "oxygen_bond_angstrom": 1.883, "share_of_its_oxygens_on_Si": 0.53, "share_of_its_oxygens_on_Hf": 0.4}, "Gd": {"effective_coordination_number": 5.05, "oxygen_bond_angstrom": 2.269, "share_of_its_oxygens_on_Si": 0.53, "share_of_its_oxygens_on_Hf": 0.53}}, "Si_O_Si_bridges": 40, "oxygens_on_one_Si": 16, "O_O_bonds": 0}, "structure_from_the_learned_potentials": {"cell_angstrom": [10.5, 10.5, 29.0], "elements": "O O O O O O Si O Si Si Si O O O O O Si Si Si O O O O O O Si Si Si O O O Si O O O O Si O O O O Si O O O O Si Si O O Si Si O O Si O O O O O Si Si Si Si O O O Si O O O Si O O Hf O O Hf Hf Hf O O O Hf O O O O Hf O O O Hf O O Hf O O O O Hf O Hf O O Hf O O O O O O Hf Hf Hf O Hf Hf O O O Hf Hf O Hf O O O Hf O Hf O O O O O O O O Hf Hf O O Hf O O O Gd Ga Gd Ga O O Ga O Gd O O O Gd Ga O O O", "tags": "01000110010010111010110110011101111010000110111101110000110000011010101022221112112112212212212122211122122221112211111112221112121121212122221111111111111111111111", "positions_angstrom": [[2.609, 7.785, 8.278], [7.71, 4.691, 11.304], [5.663, 5.964, 8.495], [4.306, 8.141, 6.33], [8.296, 1.01, 6.167], [1.306, 5.503, 12.566], [7.818, 0.461, 11.234], [8.242, 5.737, 7.49], [5.286, 4.387, 8.429], [9.314, 3.814, 16.4], [10.488, 8.053, 6.444], [6.395, 3.799, 7.42], [2.818, 3.123, 11.447], [2.153, 3.563, 5.71], [5.939, 3.683, 9.774], [1.12, 9.73, 9.596], [1.432, 3.962, 11.821], [8.825, 5.439, 6.004], [1.261, 8.149, 9.127], [3.838, 4.085, 7.767], [4.461, 1.249, 10.128], [4.559, 6.434, 13.815], [0.274, 1.742, 6.0], [7.625, 2.062, 11.067], [6.373, 6.896, 11.964], [6.728, 1.001, 6.497], [0.624, 3.317, 6.244], [3.742, 9.892, 13.426], [7.806, 6.874, 9.776], [9.29, 0.014, 10.681], [6.477, 1.127, 8.125], [5.571, 0.355, 9.274], [0.795, 3.192, 13.118], [6.636, 10.26, 10.351], [5.103, 2.338, 12.588], [6.797, 8.0, 7.514], [10.488, 3.319, 9.287], [1.538, 8.068, 5.926], [9.853, 0.628, 8.195], [2.889, 5.972, 6.255], [6.051, 10.086, 6.073], [4.201, 5.462, 15.078], [0.535, 1.886, 9.915], [4.785, 4.361, 5.35], [3.166, 0.64, 12.42], [0.597, 4.28, 10.463], [3.968, 1.904, 11.57], [10.474, 0.377, 9.641], [9.567, 6.902, 5.706], [8.844, 3.453, 9.282], [5.439, 7.572, 13.079], [7.731, 6.303, 11.286], [9.976, 4.324, 5.674], [4.895, 9.647, 8.395], [7.15, 6.618, 8.307], [6.222, 2.207, 5.513], [4.394, 8.688, 12.533], [1.152, 7.176, 10.369], [7.487, 4.775, 5.241], [0.604, 3.731, 7.799], [3.409, 4.463, 6.233], [5.507, 8.925, 7.076], [6.265, 3.812, 5.799], [7.512, 3.45, 10.282], [0.393, 8.627, 12.818], [0.049, 7.833, 8.096], [8.614, 4.517, 15.151], [2.859, 7.511, 6.695], [8.975, 6.707, 12.259], [9.984, 9.557, 6.095], [7.693, 0.079, 12.767], [9.77, 0.587, 6.588], [8.933, 3.618, 21.745], [1.94, 8.869, 21.752], [7.183, 10.283, 22.23], [3.683, 1.223, 23.759], [0.262, 4.68, 20.123], [3.539, 0.707, 18.396], [1.918, 3.475, 19.577], [5.435, 2.37, 23.333], [5.437, 7.186, 18.521], [0.111, 10.101, 20.241], [3.689, 8.914, 23.71], [0.26, 0.957, 17.531], [3.072, 2.205, 15.211], [1.936, 6.147, 21.942], [7.186, 6.474, 23.754], [2.92, 7.395, 19.246], [7.185, 5.032, 22.229], [1.936, 3.619, 21.748], [7.252, 6.793, 16.559], [5.438, 3.616, 21.746], [3.684, 10.282, 22.234], [4.383, 9.527, 17.752], [8.935, 8.867, 21.748], [7.16, 6.007, 18.402], [0.186, 6.473, 23.757], [5.434, 0.895, 21.945], [7.185, 1.224, 23.755], [9.102, 2.248, 16.827], [3.806, 5.91, 18.423], [0.167, 6.716, 14.907], [8.934, 2.37, 23.33], [3.686, 3.665, 23.704], [3.61, 4.799, 20.118], [1.937, 7.618, 23.334], [1.936, 0.897, 21.944], [0.184, 1.225, 23.757], [3.687, 6.472, 23.755], [5.387, 1.623, 17.94], [8.88, 4.625, 17.814], [2.352, 4.586, 17.854], [0.185, 10.284, 22.233], [3.686, 5.032, 22.228], [8.926, 9.016, 19.607], [8.952, 8.857, 14.932], [5.59, 3.156, 19.56], [0.45, 8.764, 14.699], [7.29, 4.7, 20.089], [3.666, 2.287, 19.749], [5.536, 4.615, 18.225], [5.436, 7.619, 23.33], [1.935, 2.37, 23.332], [0.184, 8.915, 23.708], [5.578, 8.973, 19.496], [3.8, 10.067, 20.095], [7.474, 2.286, 19.212], [8.935, 0.894, 21.942], [1.557, 8.741, 19.612], [5.434, 8.867, 21.746], [7.355, 0.866, 17.626], [7.123, 10.147, 20.141], [5.436, 6.144, 21.94], [0.125, 2.305, 19.188], [7.183, 8.916, 23.705], [4.833, 10.383, 14.485], [7.185, 3.667, 23.706], [4.132, 6.476, 16.361], [0.182, 3.666, 23.703], [0.185, 5.034, 22.23], [8.936, 7.619, 23.333], [8.936, 6.146, 21.942], [2.091, 2.087, 17.665], [9.088, 3.556, 19.653], [6.822, 9.44, 17.786], [2.376, 9.578, 14.252], [1.712, 10.114, 18.115], [1.572, 1.336, 14.041], [0.893, 5.06, 14.403], [5.517, 8.3, 16.391], [0.304, 7.057, 11.913], [0.445, 3.844, 15.877], [7.599, 7.495, 19.626], [7.547, 9.929, 14.406], [7.058, 0.761, 15.598], [5.296, 2.109, 14.708], [10.435, 7.82, 19.051], [9.159, 10.429, 18.085], [5.182, 4.227, 15.212], [8.354, 6.639, 14.73], [2.315, 3.474, 16.364], [2.654, 4.872, 14.993], [6.475, 8.196, 14.22], [0.407, 0.284, 15.559]]}, "structure_after_r2SCAN": {"cell_angstrom": [10.5, 10.5, 29.0], "elements": "O O O O O O Si O Si Si Si O O O O O Si Si Si O O O O O O Si Si Si O O O Si O O O O Si O O O O Si O O O O Si Si O O Si Si O O Si O O O O O Si Si Si Si O O O Si O O O Si O O Hf O O Hf Hf Hf O O O Hf O O O O Hf O O O Hf O O Hf O O O O Hf O Hf O O Hf O O O O O O Hf Hf Hf O Hf Hf O O O Hf Hf O Hf O O O Hf O Hf O O O O O O O O Hf Hf O O Hf O O O Gd Ga Gd Ga O O Ga O Gd O O O Gd Ga O O O", "tags": "01000110010010111010110110011101111010000110111101110000110000011010101022221112112112212212212122211122122221112211111112221112121121212122221111111111111111111111", "positions_angstrom": [[2.609, 7.785, 8.278], [7.805, 4.655, 11.268], [5.663, 5.964, 8.495], [4.306, 8.141, 6.33], [8.296, 1.01, 6.167], [1.504, 5.496, 12.498], [7.862, 0.438, 11.206], [8.242, 5.737, 7.49], [5.286, 4.387, 8.429], [9.55, 3.674, 16.321], [10.488, 8.053, 6.444], [6.395, 3.799, 7.42], [2.887, 3.069, 11.416], [2.153, 3.563, 5.71], [5.964, 3.688, 9.766], [1.153, 9.73, 9.568], [1.536, 3.961, 11.779], [8.825, 5.439, 6.004], [1.268, 8.147, 9.121], [3.838, 4.085, 7.767], [4.503, 1.232, 10.101], [4.696, 6.464, 13.796], [0.274, 1.742, 6.0], [7.66, 2.029, 11.006], [6.469, 6.808, 11.898], [6.728, 1.001, 6.497], [0.624, 3.317, 6.244], [3.886, 9.832, 13.38], [7.866, 6.866, 9.74], [9.34, -0.013, 10.676], [6.477, 1.127, 8.125], [5.601, 0.331, 9.273], [0.889, 3.228, 13.1], [6.681, 10.224, 10.329], [5.21, 2.302, 12.53], [6.797, 8.0, 7.514], [10.516, 3.312, 9.286], [1.538, 8.068, 5.926], [9.853, 0.628, 8.195], [2.889, 5.972, 6.255], [6.051, 10.086, 6.073], [4.368, 5.401, 14.999], [0.562, 1.874, 9.903], [4.785, 4.361, 5.35], [3.281, 0.584, 12.397], [0.662, 4.264, 10.443], [4.045, 1.867, 11.554], [10.504, 0.368, 9.626], [9.567, 6.902, 5.706], [8.876, 3.436, 9.252], [5.59, 7.552, 13.004], [7.844, 6.265, 11.236], [9.976, 4.324, 5.674], [4.895, 9.647, 8.395], [7.15, 6.618, 8.307], [6.222, 2.207, 5.513], [4.556, 8.668, 12.44], [1.19, 7.159, 10.342], [7.487, 4.775, 5.241], [0.604, 3.731, 7.799], [3.409, 4.463, 6.233], [5.507, 8.925, 7.076], [6.265, 3.812, 5.799], [7.543, 3.426, 10.25], [0.522, 8.613, 12.812], [0.049, 7.833, 8.096], [8.852, 4.351, 15.051], [2.859, 7.511, 6.695], [9.098, 6.669, 12.189], [9.984, 9.557, 6.095], [7.764, 0.099, 12.748], [9.77, 0.587, 6.588], [9.239, 3.493, 21.583], [2.246, 8.744, 21.59], [7.489, 10.157, 22.068], [3.989, 1.098, 23.597], [0.545, 4.551, 19.971], [3.816, 0.614, 18.273], [2.185, 3.347, 19.458], [5.741, 2.245, 23.171], [5.701, 7.063, 18.448], [0.427, 10.006, 20.066], [3.995, 8.789, 23.548], [0.519, 0.784, 17.553], [3.251, 2.118, 15.093], [2.242, 6.022, 21.78], [7.492, 6.348, 23.592], [3.2, 7.247, 19.175], [7.491, 4.907, 22.067], [2.242, 3.494, 21.586], [7.424, 6.672, 16.434], [5.744, 3.491, 21.584], [3.99, 10.157, 22.072], [4.615, 9.417, 17.658], [9.241, 8.742, 21.586], [7.407, 5.883, 18.27], [0.492, 6.348, 23.595], [5.74, 0.77, 21.783], [7.491, 1.099, 23.593], [9.353, 2.122, 16.795], [4.086, 5.786, 18.33], [0.358, 6.615, 14.831], [9.24, 2.245, 23.168], [3.992, 3.54, 23.542], [3.945, 4.636, 19.982], [2.243, 7.493, 23.172], [2.242, 0.772, 21.782], [0.49, 1.1, 23.595], [3.993, 6.346, 23.593], [5.637, 1.531, 17.807], [9.124, 4.53, 17.7], [2.624, 4.477, 17.765], [0.491, 10.159, 22.071], [3.992, 4.907, 22.066], [9.247, 8.866, 19.478], [9.155, 8.749, 14.885], [5.831, 3.059, 19.437], [0.643, 8.664, 14.696], [7.574, 4.603, 19.95], [3.935, 2.156, 19.635], [5.806, 4.498, 18.086], [5.742, 7.494, 23.168], [2.241, 2.245, 23.17], [0.49, 8.79, 23.546], [5.855, 8.864, 19.354], [4.076, 9.953, 19.959], [7.718, 2.194, 19.104], [9.241, 0.769, 21.78], [1.892, 8.64, 19.472], [5.74, 8.742, 21.584], [7.604, 0.74, 17.564], [7.432, 10.019, 19.977], [5.742, 6.019, 21.778], [0.384, 2.181, 19.113], [7.489, 8.79, 23.543], [4.989, 10.3, 14.438], [7.491, 3.541, 23.544], [4.299, 6.371, 16.311], [0.488, 3.541, 23.542], [0.491, 4.909, 22.068], [9.242, 7.494, 23.171], [9.242, 6.021, 21.781], [2.329, 1.976, 17.588], [9.348, 3.446, 19.521], [7.019, 9.335, 17.643], [2.543, 9.456, 14.206], [2.025, 9.992, 17.968], [1.654, 1.27, 13.991], [1.067, 4.946, 14.335], [5.691, 8.205, 16.253], [0.445, 7.025, 11.934], [0.67, 3.724, 15.822], [7.928, 7.378, 19.426], [7.768, 9.834, 14.354], [7.298, 0.671, 15.541], [5.531, 2.034, 14.658], [10.774, 7.747, 18.861], [9.381, 10.278, 17.97], [5.389, 4.194, 15.089], [8.537, 6.5, 14.626], [2.529, 3.372, 16.28], [2.842, 4.791, 14.898], [6.688, 8.155, 14.088], [0.612, 0.151, 15.557]]}, "run_times": ["melt and quench of 2 cells with the learned potential PET-MAD, 64 runs (164 atoms): 2,057 to 6,006 s each on 4 vCPUs (AMD EPYC, Intel Xeon).", "r²SCAN relaxation in VASP, 128 runs (164 atoms): 803 to 10,857 s each on 16 vCPUs (AMD EPYC, Intel Xeon).", "HSE06 single point in VASP, 4 runs (164 atoms): 1,574 to 2,315 s each on 16 vCPUs (AMD EPYC, Intel Xeon)."]}